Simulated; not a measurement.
{"conductor": "Cu (fcc)", "grain_boundary": "asymmetric 52.2° boundary (3 -4 0)/(2 -11 10) (Σ75)", "guest": "F", "series": ["One F atom in each repeat of the asymmetric 52.2° boundary (3 -4 0)/(2 -11 10) (Σ75) of Cu (fcc)"], "method_of_the_energies": "Plane-wave PAW DFT in our DFT code, at 0 K, without vibrations or spin–orbit coupling. The periodic cell has 251 atoms, and two boundaries about 15 Å apart, which an inversion makes alike. r²SCAN relaxed its atoms (to 0.015 eV/Å, on a coarser mesh, and without the program's test for saddles) and its third vector. The energies are single points on a mesh of 20 k-points in the whole zone, in a single layer along the normal, with a Gaussian smearing of 0.15 eV extrapolated to none, and with the search for lower electronic states on. Those in PBEsol and RPBE are on r²SCAN's structures, scaled evenly to each method's own bulk volume. The plane waves fade out smoothly around 570 eV in r²SCAN, 510 eV in PBEsol and 510 eV in RPBE. The segregation energy is the cost of moving the guest to the boundary from the perfect crystal, so a negative one favours the boundary. In the perfect crystal the guest has the lowest of 3 forms that r²SCAN relaxed, in holes that a learned potential proposed or in an atom's place. That cell is fixed, and has 144 sites and 78 k-points. Any of the host's atoms that are gained or lost count at the bulk's energy. The clean boundary has the same cutoffs and k-points.", "method_of_the_resistance": "Landauer transmission at zero bias between two semi-infinite perfect crystals, from plane-wave PAW DFT in our DFT code, in r²SCAN, PBEsol and LAK (the meta-GGA of Lebeda, Aschebrock and Kümmel), all on one structure. The junction's potential comes from a slab of 379 atoms, with about 15 Å or more of each crystal, k-points that span 38 Å or more, a Gaussian smearing of 0.1 eV and no search for lower electronic states. Each crystal's potential comes from a bulk run of its own. The plane waves fade out smoothly around 570 eV in r²SCAN, 510 eV in PBEsol and 570 eV in LAK. The conductance per area, G, is averaged over the electrons' energies at 300 K, with the atoms at rest, and is summed over 62 inequivalent k-points in r²SCAN, on a fixed mesh of 12×10. With G₁ and G₂ the perfect crystals' ballistic conductances, the specific resistance is 1/G − (1/G₁ + 1/G₂)/2, a formula that takes the arriving electrons' directions to be randomised. 1 fΩ m² is 10⁻¹⁵ Ω m². The junction is one boundary of the periodic cell, cut midway to the next on each side, and not relaxed again. The program's second, refined self-consistent run was left out.", "structure_found_by": "The clean boundary is the lowest that r²SCAN relaxed after a search on learned potentials. The learned potential PET-MAD relaxed one F atom in each of 176 of the boundary's holes, which gave 62 unlike sites that lie within 4 Å of its plane and beside a disturbed atom. This series takes that potential's three lowest, and others spread evenly over its ranks. This one was number 2 from the lowest, and r²SCAN relaxed it, with no annealing. The guests repeat with the cell.", "tests": "For three lone O and C atoms at such boundaries in Ru and Cu, finer meshes at the boundary changed the segregation energy by at most 0.025 eV (2.5%). A finer sum over k-points, with 15 Å of each crystal in place of 11, changed the added resistance by at most 3% of itself. Thicker grains weren't tested with a guest. Without one, grains about 1.7 times as thick changed the resistance by 7% in MoSi2, by 4% in Cu and by under 2% in seven other conductors. On 15 ordered grain boundaries in 11 conductors, 25 Å of each crystal in the slab changed the resistance by at most 0.5%. As a second code, SIESTA with TBtrans repeated 21 of our smaller general boundaries and faults in PBEsol, on the same structures and by the same formula. Of those, 9 had guests, and all were drawn at random. Our DFT code's whole resistance differed from SIESTA's by a median 0.9%, and by at most 19%.", "lab_check": "We found no usable measurement of what a known amount of an impurity adds to a boundary's resistance. On elemental metals' clean boundaries this method missed its lab check, as in earlier studies, since real polycrystals resisted up to several times as much. These energies haven't been compared with measurements.", "geometry": {"chosen": "At random, from the boundaries with unlike planes on the two sides that fit a small periodic cell, are turned by over 15° and lie over 10° from a symmetric one, leaving out those near Σ3 to Σ11. It stands for a general boundary, but isn't a draw from a real film's.", "lower grain": {"plane": "(3 -4 0)", "along_x": "[4 3 1]"}, "upper grain": {"plane": "(2 -11 10)", "along_x": "[5 0 -1]"}, "disorientation_deg": 52.2, "that_smallest_equivalent_rotation's_axis_from_the_boundary's_normal_deg": 90, "sigma": 75, "largest_strain_of_either_grain_in_the_plane_percent": 0.0, "r²SCAN_lattice_constants_A": [3.576, 3.576, 3.576]}, "doubts": ["Some of these results are doubtful; see the notes after them."], "guests_per_nm2": 1.04, "segregation_energy_eV": {"r²SCAN": -1.12, "PBEsol": -1.09, "RPBE": -0.93}, "resistance": {"r²SCAN": {"specific_resistance_fOhm_m2": 0.27, "conductance_per_fOhm_m2": 0.8878, "perfect_crystal's_ballistic_conductance_per_fOhm_m2": 1.17, "percent_of_channels_reflected": 24.0, "percent_that_must_reflect_for_want_of_a_channel_at_the_same_wavevector_of_this_cell": 3.0, "change_in_the_resistance_on_every_other_k_point_percent": 0.4}, "PBEsol": {"specific_resistance_fOhm_m2": 0.266, "conductance_per_fOhm_m2": 0.8916, "perfect_crystal's_ballistic_conductance_per_fOhm_m2": 1.17, "percent_of_channels_reflected": 23.7, "percent_that_must_reflect_for_want_of_a_channel_at_the_same_wavevector_of_this_cell": 3.0, "change_in_the_resistance_on_every_other_k_point_percent": 0.3}, "LAK": {"specific_resistance_fOhm_m2": 0.277, "conductance_per_fOhm_m2": 0.8816, "perfect_crystal's_ballistic_conductance_per_fOhm_m2": 1.17, "percent_of_channels_reflected": 24.4, "percent_that_must_reflect_for_want_of_a_channel_at_the_same_wavevector_of_this_cell": 3.0, "change_in_the_resistance_on_every_other_k_point_percent": 0.1}}, "its_range_across_methods_as_percent_of_their_mean": 3.9, "resistivity_that_one_such_boundary_across_a_line_every_10_nm_would_add_uOhm_cm": {"r²SCAN": 2.7, "PBEsol": 2.66, "LAK": 2.77}, "the_clean_boundary": {"r²SCAN_energy_J_m2": 0.93, "specific_resistance_fOhm_m2": {"r²SCAN": 0.196, "PBEsol": 0.195, "LAK": 0.202}}, "added_resistance": {"fOhm_m2": {"r²SCAN": 0.074, "PBEsol": 0.071, "LAK": 0.075}, "as_percent_of_the_clean": {"r²SCAN": 37.9, "PBEsol": 36.4, "LAK": 37.2}, "agreement": "Every method has the resistance rise.", "fOhm_m2_on_every_other_k_point": {"r²SCAN": 0.073, "PBEsol": 0.069, "LAK": 0.074}}, "the_boundary": {"about": "In r²SCAN, against the perfect crystal with as many atoms. An atom is disturbed if its dozen or so nearest neighbours lie, as a root mean square, over 0.25 Å from their places on either side. Those counts, the distances and the holes are of the host's atoms alone. A guest's neighbours reach to 1.25 times its shortest bond to another element, allowing for the atoms' sizes.", "guests": [{"height_over_the_boundary's_plane_A": 0.4, "neighbours_A": [["Cu", 2.06], ["Cu", 2.1], ["Cu", 2.18], ["Cu", 2.26], ["Cu", 2.41]], "Voronoi_volume_A3": 11.7, "Bader_charge_e": -0.77}], "the_guest_in_the_bulk": {"sort": "in an atom's place", "neighbours_A": [["Cu", 2.24], ["Cu", 2.27], ["Cu", 2.28], ["Cu", 2.55], ["Cu", 2.57], ["Cu", 2.58], ["Cu", 2.6], ["Cu", 2.61], ["Cu", 2.62]], "Voronoi_volume_A3": 11.7, "Bader_charge_e": -0.76}, "farthest_that_a_host_atom_moved_A": 1.62, "with_the_guests": {"repeat's_area_A2": 95.9, "excess_volume_A3_per_A2": 0.35, "disturbed_atoms_per_nm2": 37.5, "thickness_of_their_layer_A": 6.3, "change_in_pairs_within_3.05_A_per_nm2": {"Cu–Cu": -20.9}, "shortest_distances_A": {"Cu–Cu": {"here": 2.27, "in_the_bulk": 2.53}}, "roomiest_hole's_distance_to_its_atoms_A": {"here": 2.2, "in_the_bulk": 1.79}}, "clean": {"repeat's_area_A2": 95.9, "excess_volume_A3_per_A2": 0.21, "disturbed_atoms_per_nm2": 38.6, "thickness_of_their_layer_A": 5.9, "change_in_pairs_within_3.05_A_per_nm2": {"Cu–Cu": -10.4}, "shortest_distances_A": {"Cu–Cu": {"here": 2.29, "in_the_bulk": 2.53}}, "roomiest_hole's_distance_to_its_atoms_A": {"here": 2.0, "in_the_bulk": 1.79}}}, "structure": {"repeat_in_the_plane_A": [[9.1162, 0.0, 0.0], [2.1037, 10.5187, 0.0]], "lower_crystal": {"fills_the_heights_below_A": -0.179, "vectors_A": [[0.7012, 3.5062, 0.0], [-8.415, 3.5062, 0.0], [-2.4544, 0.4909, 0.3576]], "atoms_A": [["Cu", 0.0, 0.0, 0.0]]}, "atoms_between_A": [["Cu", 0.688, 3.475, -0.035], ["Cu", 0.0, 0.0, 0.0], ["Cu", 1.416, 7.043, 0.035], ["Cu", 8.081, 7.524, 0.325], ["Cu", 7.366, 3.977, 0.351], ["Cu", 6.651, 0.488, 0.362], ["Cu", 4.196, 0.972, 0.704], ["Cu", 4.897, 4.49, 0.717], ["Cu", 5.629, 8.007, 0.733], ["Cu", 2.454, 4.998, 1.039], ["Cu", 1.749, 1.428, 1.094], ["Cu", 3.172, 8.509, 1.095], ["Cu", 8.402, 1.927, 1.423], ["Cu", 9.819, 8.998, 1.437], ["Cu", 9.147, 5.485, 1.443], ["Cu", 6.67, 5.965, 1.721], ["Cu", 5.956, 2.452, 1.754], ["Cu", 7.366, 9.462, 1.818], ["Cu", 4.23, 6.493, 2.148], ["Cu", 3.489, 2.929, 2.172], ["Cu", 4.919, 9.928, 2.186], ["Cu", 1.048, 3.419, 2.401], ["Cu", 2.441, 10.416, 2.551], ["Cu", 1.787, 7.004, 2.555], ["Cu", 8.411, 7.437, 2.803], ["Cu", 7.777, 3.932, 2.831], ["Cu", 6.99, 0.404, 2.915], ["Cu", 4.538, 0.916, 3.159], ["Cu", 5.256, 4.413, 3.164], ["Cu", 5.964, 7.923, 3.291], ["Cu", 2.817, 4.952, 3.47], ["Cu", 2.119, 1.317, 3.626], ["Cu", 3.539, 8.423, 3.67], ["Cu", 8.753, 1.866, 3.924], ["Cu", 10.069, 8.89, 3.988], ["Cu", 9.572, 5.496, 3.996], ["Cu", 6.958, 5.822, 4.121], ["Cu", 6.361, 2.459, 4.188], ["Cu", 7.652, 9.381, 4.398], ["Cu", 4.501, 6.29, 4.66], ["Cu", 3.948, 3.022, 4.718], ["Cu", 1.434, 3.324, 4.728], ["Cu", 5.21, 9.882, 4.822], ["Cu", 2.677, 10.241, 5.057], ["Cu", 8.408, 7.261, 5.244], ["Cu", 2.193, 7.188, 5.306], ["Cu", 8.212, 3.952, 5.349], ["Cu", 4.907, 0.913, 5.489], ["Cu", 7.262, 0.429, 5.496], ["Cu", 6.036, 7.77, 5.86], ["Cu", 2.783, 4.884, 5.895], ["Cu", 2.642, 1.499, 6.187], ["Cu", 6.191, 5.185, 6.263], ["Cu", 9.712, 8.723, 6.478], ["Cu", 6.494, 2.658, 6.536], ["F", 0.535, 1.117, 6.575], ["Cu", 9.722, 5.806, 6.639], ["Cu", 3.836, 8.775, 6.692], ["Cu", 1.034, 3.433, 7.029], ["Cu", 4.205, 6.39, 7.132], ["Cu", 7.383, 9.487, 7.137], ["Cu", 4.433, 3.808, 7.313], ["Cu", 7.688, 6.936, 7.564], ["Cu", 4.767, 1.39, 7.704], ["Cu", 7.982, 4.41, 7.798], ["Cu", 11.013, 10.01, 7.96], ["Cu", 2.09, 7.442, 7.966], ["Cu", 8.352, 1.979, 7.988], ["Cu", 5.092, 10.422, 8.257], ["Cu", 2.426, 4.979, 8.319], ["Cu", 5.603, 7.995, 8.404], ["Cu", 2.735, 2.454, 8.505], ["Cu", 5.906, 5.461, 8.715], ["Cu", 6.681, 0.435, 8.824], ["Cu", 9.107, 8.509, 8.903], ["Cu", 6.253, 2.967, 8.939], ["Cu", 9.419, 5.999, 9.151], ["Cu", 9.764, 3.507, 9.423], ["Cu", 3.51, 8.968, 9.425], ["Cu", 1.033, 0.999, 9.488], ["Cu", 3.84, 6.517, 9.631], ["Cu", 6.979, 9.544, 9.812], ["Cu", 4.173, 4.01, 9.848], ["Cu", 4.505, 1.497, 10.03], ["Cu", 7.328, 7.04, 10.052], ["Cu", 7.664, 4.539, 10.299], ["Cu", 10.5, 10.024, 10.414], ["Cu", 8.021, 2.009, 10.424], ["Cu", 1.722, 7.531, 10.523], ["Cu", 2.067, 5.051, 10.777], ["Cu", 2.773, 0.01, 10.905], ["Cu", 2.407, 2.545, 10.95], ["Cu", 5.256, 8.055, 10.99], ["Cu", 5.58, 5.562, 11.215], ["Cu", 5.924, 3.055, 11.404], ["Cu", 6.289, 0.532, 11.404], ["Cu", 8.729, 8.566, 11.448], ["Cu", 9.078, 6.074, 11.661], ["Cu", 9.413, 3.571, 11.877], ["Cu", 0.66, 1.056, 11.95], ["Cu", 3.134, 9.07, 11.957], ["Cu", 3.482, 6.59, 12.13], ["Cu", 3.822, 4.09, 12.335], ["Cu", 6.639, 9.599, 12.418], ["Cu", 4.168, 1.576, 12.454], ["Cu", 6.989, 7.1, 12.582], ["Cu", 7.323, 4.598, 12.792], ["Cu", 7.672, 2.086, 12.915], ["Cu", 10.134, 10.097, 12.929], ["Cu", 10.489, 7.61, 13.043], ["Cu", 1.715, 5.114, 13.254], ["Cu", 2.061, 2.61, 13.413], ["Cu", 2.425, 0.102, 13.432], ["Cu", 4.893, 8.129, 13.514], ["Cu", 5.229, 5.631, 13.71], ["Cu", 5.571, 3.124, 13.886], ["Cu", 5.93, 0.616, 13.928], ["Cu", 8.385, 8.635, 13.983], ["Cu", 8.734, 6.136, 14.164], ["Cu", 9.073, 3.635, 14.359], ["Cu", 0.311, 1.131, 14.435], ["Cu", 2.781, 9.152, 14.467], ["Cu", 3.128, 6.655, 14.622], ["Cu", 3.471, 4.155, 14.824], ["Cu", 3.824, 1.654, 14.937], ["Cu", 6.289, 9.67, 14.951], ["Cu", 6.638, 7.167, 15.087]], "upper_crystal": {"fills_the_heights_above_A": 15.185, "vectors_A": [[9.1162, 0.0, 0.0], [2.1037, 10.5187, 0.0], [0.3506, -2.5011, 0.1192]], "atoms_A": [["Cu", 6.631, 7.167, 15.125]]}}, "notes_on_the_results": {"doubts": ["The host has changed its form, which the added resistance includes. With the guests taken out again, r²SCAN relaxes it to 0.27 eV a repeat above the clean form, where it has 0.197 fΩ m² against the clean form's 0.196."]}, "run_times": ["relaxations of the guest in the boundary's holes, on the learned potential PET-MAD (251 atoms): 1,306 s on 32 vCPUs (AMD EPYC).", "r²SCAN relaxation of the boundary with its guest, in our DFT code (251 atoms): 582 s on 16 vCPUs (Intel Xeon Platinum 8488C).", "r²SCAN single points of the grains' perfect crystals, in our DFT code, 2 runs (1 atoms): 9 to 13 s each on one H200.", "r²SCAN relaxation of the clean boundary, in our DFT code (249 atoms): 10 s on one H200.", "relaxations of the guest in the perfect crystal's holes, on the learned potential PET-MAD (145 atoms): 173 s on 32 vCPUs (AMD EPYC).", "r²SCAN relaxation of the guest in the perfect crystal, in our DFT code, 3 runs (144 to 145 atoms): 14 to 16 s each on one H200.", "r²SCAN single point of the perfect supercell, in our DFT code, 2 runs (144 atoms): 8 to 85 s each on one H200.", "r²SCAN single point of the guest in the perfect crystal, in our DFT code (144 atoms): 121 s on one H200.", "PBEsol relaxation of the bulk, in our DFT code (1 atoms): 6 s on 16 vCPUs (AMD EPYC).", "PBEsol single point of the guest in the perfect crystal, in our DFT code (144 atoms): 52 s on one H200.", "PBEsol single point of the perfect supercell, in our DFT code (144 atoms): 35 s on one H200.", "RPBE relaxation of the bulk, in our DFT code (1 atoms): 6 s on 16 vCPUs (AMD EPYC).", "RPBE single point of the guest in the perfect crystal, in our DFT code (144 atoms): 65 s on one H200.", "RPBE single point of the perfect supercell, in our DFT code (144 atoms): 41 s on one H200.", "r²SCAN single point of the bicrystal with its guests, in our DFT code (251 atoms): 122 s on one H100.", "PBEsol single point of the bicrystal with its guests, in our DFT code (251 atoms): 43 s on one H100.", "PBEsol single points of the grains' perfect crystals, in our DFT code (1 atoms): 14 s on one H200.", "RPBE single point of the bicrystal with its guests, in our DFT code (251 atoms): 50 s on one H100.", "RPBE single points of the grains' perfect crystals, in our DFT code (1 atoms): 12 s on one H200.", "r²SCAN single point of the bicrystal, in our DFT code (249 atoms): 96 s on one H200.", "PBEsol single point of the bicrystal, in our DFT code (249 atoms): 43 s on one H200.", "RPBE single point of the bicrystal, in our DFT code (249 atoms): 45 s on one H200.", "r²SCAN transmission in our DFT code, 2 runs (378 to 379 atoms): 297 to 319 s each on one H100.", "PBEsol transmission in our DFT code (379 atoms): 255 s on one H100.", "LAK transmission in our DFT code (379 atoms): 319 s on one H100.", "r²SCAN transmission in our DFT code (378 atoms): 254 s on one H200.", "PBEsol transmission in our DFT code (378 atoms): 226 s on one H200.", "LAK transmission in our DFT code (378 atoms): 264 s on one H200.", "r²SCAN relaxation of the boundary with its guests taken out again, in our DFT code (249 atoms): 22 s on one H100."]}